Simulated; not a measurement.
{"formula": "Cu2Sn3", "space_group": "R-3c", "property": "orbital make-up of the electronic states", "method": {"name": "r²SCAN, with Löwdin's projections of the states", "program": "our DFT code", "known_error": "In our tests on 61 crystals, our DFT code and VASP agreed within 0.05 eV on a centre and 1 point on a share nine times in ten, but another choice of orbitals often changes a share by 10 to 60% of itself, and typically moves a centre by 0.1 eV, or by 0.3 for an early metal's d and 0.7 for a metal's p."}, "notes": ["Our DFT code projects the states on free atoms' orbitals, made orthogonal by Löwdin's method, and our own script averages over energy, so counts and shares are approximate.", "A shell's centre is the mean energy of the middle 80% of its filled states, over all its element's atoms, and its marks are the means around their 10% and 90% points. Its count includes its share of the bonds, so a formally empty shell has one too.", "Energies are from the Fermi level, and states are counted down to −12 eV, or −17 for Sn 5s and Sn 5p. A shell may have gaps between its marks, so its centre is a mean and needn't be a level. Weight in a distant band can pull a mark far out, and the centre too.", "Densities of states are of both spins, and are converged to about 5%, except beside narrow peaks and in dips. Those at the Fermi level are averaged over about 0.1 eV, so beside a steep edge they take in its tail.", "The rest of the states lies in shells that aren't named, such as most elements' outer s, or in no orbital, as between the atoms. Most metals' empty p shells aren't projected on, so their neighbours' counts and shares take in part of that weight.", "These states are calculated without spin–orbit coupling, which would split Sn 5p.", "The remaining notes are on the crystal's structure and ground state.", "r²SCAN puts grey tin, the reference for Sn, about 0.1 eV per atom too far below white tin, the metal (against the real difference in Mehl et al., arXiv:2010.07168). So a metal's formation energy can be about 0.1 eV too high for each Sn atom, as our fit to measured intermetallics also finds, with a wide scatter. That changes its energy above the hull only where elemental Sn is a competing phase."], "structure": {"cell": {"a": 6.84, "c": 15.57}, "sites": [["Cu", "12c", 0, 0, 0.1698], ["Sn", "18e", 0.3508, 0, 0.25]], "relaxed_in": "r²SCAN", "starting_structure": "a calculated one from the Alexandria database"}, "values": {"filled_shells": {"Cu 3d": {"electrons_per_atom": 9.7, "centre_eV": -3.7, "lower_mark_eV": -4.5, "upper_mark_eV": -2.8}, "Sn 5s": {"electrons_per_atom": 1.6, "centre_eV": -6.99, "lower_mark_eV": -9.7, "upper_mark_eV": -2.1}, "Sn 5p": {"electrons_per_atom": 2.6, "centre_eV": -3.04, "lower_mark_eV": -7.4, "upper_mark_eV": -0.6}}, "states_at_the_fermi_level_per_eV_per_atom": 0.39, "mean_states_per_eV_per_atom_in_ranges_from_the_fermi_level": {"−1.5 to 0 eV": 0.44, "−0.3 to 0 eV": 0.42, "0 to 0.3 eV": 0.35, "0 to 1.5 eV": 0.37}, "shares_at_the_fermi_level_percent": {"Sn 5p": 70, "Sn 5s": 12, "Cu 3d": 9, "the rest": 9}, "states_at_the_fermi_level_per_eV_per_atom_of_its_element": {"Cu 3d": 0.093, "Sn 5s": 0.078, "Sn 5p": 0.45}}, "ground_state": {"method": "r²SCAN", "program": "our DFT code", "energy_above_hull_meV_per_atom": 105, "magnetic_order": "none"}, "notes_on_the_results": {"notes": ["Within 1.5 eV of the Fermi level the density of states, per eV and atom and averaged over about 0.1 eV, is highest (0.59) at the lower end of that range. Within 1.5 eV of the Fermi level it is lowest (0.34) at +1.45 eV.", "The remaining notes are on the crystal's structure and ground state.", "Another structure of this formula, one from Alexandria in space group P6_3/mmc, lies 32 meV per atom below the crystal."]}, "run_times": {"this_property": ["Our DFT code, r²SCAN single point with density of states (10 atoms, 7×7×7 k-mesh, 12×12×12 k-mesh for the density of states): 24 s on 16 vCPUs (AMD EPYC)."]}}